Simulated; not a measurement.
{"title": "F₂ breaking its F–F bond, on bare bixbyite In₂O₃(111)", "sort": "an etchant's dissociation", "process": "chemical etching, by neutral molecules or atoms in a vacuum, with no ions, light or solvent", "equation": "the surface + F₂(g) → F (on 1 In and 1 O) + F (on 2 In), with the surface's In103–O115 parted", "notation": "A star marks an atom that is bound to the rest of the solid, a dot a dangling bond, and (g) one molecule or atom in the gas.", "surface": "bare bixbyite In₂O₃(111).", "molecules": ["F₂, fluorine"], "series": [{"series": "A molecule breaks one of its bonds on a bare surface (the surface: bare bixbyite In₂O₃(111))", "what_changes": "the etchant", "here": "F₂"}, {"series": "A molecule breaks one of its bonds on a bare surface (the etchant: F₂)", "what_changes": "the surface and its site", "here": "bare bixbyite In₂O₃(111)"}], "method": {"slab": "The slab was cut from the bulk crystal, with 3 trilayers, of which the lowest is held. Its back is bare and relaxed. For this record DFT relaxed all but the 40 held atoms of the slab's 120 (In₄₈O₇₂), in a periodic cell of 14.32 by 14.32 Å at 120° (1.78 nm²) that is 25 Å high. The cell's sides and the held atoms' places were set beforehand, with our DFT code, another plane-wave PAW code.", "dft": "Plane-wave PAW DFT in VASP 6.6.1, with a cutoff of 500 eV, the Γ point alone, Gaussian smearing of 0.01 eV and a dipole correction. Each gas is one molecule in a box, at the same cutoff. The PAW datasets are VASP's F_GW_new, In_d and O_GW_new, whose projectors are applied in real space on slabs. Structures were converged on r²SCAN+rVV10's own forces, to 0.03 eV/Å unless a doubt says otherwise, by our optimiser, in which a learned potential only chooses the next point. A few later relaxations took BFGS steps instead. Each energy is then a single point from a fresh start, with its total moment held at a whole number. Where a closed shell on a slab had orbitals that polarise easily, or a narrow gap, a start with opposed moments was tried too, and a triplet if that won, if the gap was narrow or, in r²SCAN+rVV10, if one atom had filled and empty levels close together. A molecule with a small gap was tried at other total moments. Other methods began from r²SCAN+rVV10's moments, and on a slab kept an open shell's total. The lowest state is given, and that search can miss a lower one. The values in HSE06-D3(BJ), rev-vdW-DF2 and RPBE are such single points on r²SCAN+rVV10's structures, and not those methods' own minima or saddles. RPBE has no dispersion term, so can put a state that dispersion binds, as it does a large adsorbed molecule, far too high. Short launches in RPBE start each run, seed its spins, and print the charges of r²SCAN+rVV10's orbitals, which they then hold still. Their energies and forces, of which VASP can warn, aren't used. HSE06's exact exchange is on VASP's coarser grid (PRECFOCK = Fast), which by an estimate puts about 1% of such cases off by 0.02 to 0.05 eV, or over 10% of a small value.", "search": "Paths were searched with the potential PET-MAD (PET-MAD-S 1.6, learned from r²SCAN without spin), with D3(BJ) added. From 9 choices of reacting atoms it relaxed 141 poses with the bonds half made, tried to climb from 25 of them to saddles, and drove the bonds from 10 other starts, and found 14 paths, repeats included. One of the lowest paths was then tried in DFT. A lower path, or another reaction altogether, may exist. Any barrier between the gas and the path's start wasn't searched for in DFT. Beside those counts, a second search from 40 new starts, with another learned potential, offered DFT no further path. The lowest product was sought from poses of the whole gas, and then by 209 relaxations in another learned potential, with the fragments set down at random sites or as in like cases' products. DFT relaxed 5 of the forms that those searches gave. The times that are listed leave out those searches' runs on the potentials.", "zero_point_terms": "They are harmonic, from the vibrations of 10 atoms at and around the reacting bonds, with all the others held. DFT's are from central differences of 0.03 Å, which soften the turning of an X–H, so that a free H₂'s or HF's reads up to about 200i cm⁻¹. "}, "known_errors": ["This sort of step hasn't been checked against measurements. Where 17 saddles from the same search were set against experiments, mostly for small molecules on silicon and metals, r²SCAN+rVV10's energy from the gas was off by 0.38 eV on average (70% of their mean size), and too low in 16. These checks, and any counts of repeated searches, are from calculations in our DFT code, another code. The quickest 26 of 28 steps that were searched afresh in both codes had the same sort of outcome, though in one a search found only a part of the path. Their r²SCAN+rVV10 barriers and other energies differed by a mean 0.018 eV (under 2%), and by at most 0.05 eV but for two reaction energies (0.13 and 0.28 eV), whose searches probably found different products. The other 2 weren't compared.", "In a random 44 steps with a whole barrier, a harder search from another seed moved that by a mean 0.04 eV (3%), and lowered no highest saddle by over 0.05 eV, but in two it found only a barrier 0.3 or 0.5 eV (5 or 48%) higher. Of eight with a partial or stray path, it lowered one by 1.05 eV (75% of those barriers' mean). Of 11 with no barrier, it gave a saddle in one. ", "Energies are electronic ones, extrapolated to no smearing, with no zero-point, thermal or entropy terms and no spin–orbit coupling. They hold for this slab and coverage, and the slab's size wasn't varied for this case."], "reacting_bonds": {"mechanism_searched": "One F–F bond parts. The halves were drawn towards open atoms of the surface, but are free to end anywhere, or to part further.", "site_and_mechanism": "with F drawn to In and F to O", "bonds_to_break": ["F121–F122"], "pairs_that_the_search_drew_together": ["In103–F121", "O118–F122"]}, "outcome": "No barrier was found along this path. DFT followed it downhill to the reacted state. It starts 0.14 eV below the reactants apart, with the gas's nearest atom 3.0 Å from one of the surface's. The gas can also stay whole, as the adsorbed complex, and the barrier from that is unknown. The lowest product found is 2 F (each on 2 In), which leaves two unpaired electrons on the surface's anions. The product's fragments have taken electrons from the slab's valence band, which all but closes its gap. Semilocal DFT tends to spread such holes out, and so probably puts this product too low.", "values": [{"quantity": "barrier from the path's start to its end", "definition": "No saddle was found, in r²SCAN+rVV10. The other methods didn't test that.", "eV": {"r²SCAN+rVV10": 0.0}}, {"quantity": "adsorption energy", "definition": "The energy of the adsorbed complex less that of the reactants apart. It's negative where the gas binds, before it reacts. Only places near the reacting sites were searched.", "eV": {"r²SCAN+rVV10": -0.46, "HSE06-D3(BJ)": 0.12, "rev-vdW-DF2": -0.5, "RPBE": -0.19}, "agreement": "The slab's 3 methods with dispersion disagree on the sign, and span 0.62 eV, or 135% of r²SCAN+rVV10's value. RPBE, without dispersion, has the same sign as r²SCAN+rVV10.", "zero_point_term_to_add_eV": {"r²SCAN+rVV10": 0.02}}, {"quantity": "reaction energy", "definition": "The energy of the path's end less that of the reactants apart. It's negative where the step releases energy. The product is the minimum in which this path ends, and may not be the lowest.", "eV": {"r²SCAN+rVV10": -2.99, "HSE06-D3(BJ)": -2.71, "rev-vdW-DF2": -2.66, "RPBE": -2.19}, "agreement": "The slab's 3 methods with dispersion agree on the sign, and span 0.33 eV, or 11% of r²SCAN+rVV10's value. RPBE, without dispersion, has the same sign as r²SCAN+rVV10.", "zero_point_term_to_add_eV": {"r²SCAN+rVV10": 0.03}}, {"quantity": "reaction energy to the lowest product found", "definition": "The energy of the same bond's splitting, to the lowest product of a separate search over sites and conformers, which a learned potential proposed and DFT relaxed. No path to that product was calculated. This case's series take this value. In it F121 is bonded to In103 and In99; F122 is bonded to In105 and In102.", "eV": {"r²SCAN+rVV10": -4.09, "HSE06-D3(BJ)": -3.52, "rev-vdW-DF2": -3.47, "RPBE": -3.02}, "agreement": "The slab's 3 methods with dispersion agree on the sign, and span 0.62 eV, or 15% of r²SCAN+rVV10's value. RPBE, without dispersion, has the same sign as r²SCAN+rVV10."}], "states": {"about": "All of these are r²SCAN+rVV10's, unless a key names another method. An atom's number is its place in the cell, and a bonded neighbour is any atom within about 1.3 times the sum of the covalent radii, which at a saddle can be a mere contact. Energies count from the surface before the step, with any arriving gas far away. A slab's gap and edges are those of the whole thin slab at its k-points, surface states and underside included, so they aren't the material's own. Where a molecule has no bound empty level, its LUMO is a state of its box. The dipole is the whole cell's, and is positive where its positive end is on top. Bader's charges are from VASP's smooth valence density, in basins that critic2 found, and in tests lay up to 0.23 e from those of our DFT code (about 6% of Si's, and 10% of H's). ", "in_order": [{"state": "the surface before the step", "is": "a minimum", "bonded_neighbours_Å": {"In103": "O118 2.11, O83 2.14, O115 2.16, O85 2.16, O88 2.17", "O118": "In103 2.11, In100 2.16, In95 2.16"}, "bader_charges_e": {"In103": 1.86, "O118": -1.22}, "gap_eV": {"r²SCAN+rVV10": 1.39, "HSE06-D3(BJ)": 2.35}, "band_edges_from_the_vacuum_eV": {"r²SCAN+rVV10": {"highest_filled": -6.52, "lowest_empty": -5.13}, "HSE06-D3(BJ)": {"highest_filled": -7.22, "lowest_empty": -4.87}}, "dipole_e_Å": -0.04}, {"state": "the arriving gas", "is": "a molecule of F₂", "lengths_Å": {"F121–F122": 1.4}, "bonded_neighbours_Å": {"F121": "F122 1.40", "F122": "F121 1.40"}, "bader_charges_e": {"F121": 0.0, "F122": 0.0}, "homo_lumo_gap_eV": {"r²SCAN+rVV10": 4.66, "HSE06-D3(BJ)": 7.13}}, {"state": "the adsorbed complex", "is": "a minimum off the path, the lowest that was found with the gas whole, which may lie at another site", "energy_eV": -0.46, "lengths_Å": {"F121–F122": 1.6, "F122–In107": 2.33, "F122–O109": 2.02}, "bonded_neighbours_Å": {"In107": "O116 2.09, O110 2.13, O78 2.16, O109 2.21, O89 2.29, F122 2.33", "O109": "In106 2.17, In99 2.19, In107 2.21", "F121": "F122 1.60", "F122": "F121 1.60, In107 2.33"}, "bader_charges_e": {"In107": 1.95, "O109": -1.03, "F121": -0.2, "F122": -0.18, "sum over the atoms from the gas": -0.38}, "gap_eV": {"r²SCAN+rVV10": 1.09, "HSE06-D3(BJ)": 2.21}, "dipole_e_Å": -0.46, "other_bonds_since_the_reactants": "In107–F122 formed"}, {"state": "the path's start", "is": "no minimum, but the point from which DFT's free relaxation began, as the potential's search placed it", "energy_eV": -0.14, "lengths_Å": {"F121–F122": 1.41, "In103–F121": 3.35, "O118–F122": 3.23}}, {"state": "the path's end", "is": "a minimum", "energy_eV": -2.99, "lengths_Å": {"F121–F122": 2.95, "In103–F121": 2.31, "O118–F122": 3.57}, "bonded_neighbours_Å": {"In103": "O85 2.08, O118 2.10, O88 2.12, O83 2.22, F122 2.26, F121 2.31", "O118": "In103 2.10, In95 2.15, In100 2.15", "F121": "O115 1.48, In103 2.31", "F122": "In99 2.21, In103 2.26"}, "bader_charges_e": {"In103": 1.97, "O118": -1.21, "F121": -0.28, "F122": -0.78, "sum over the atoms from the gas": -1.07}, "gap_eV": {"r²SCAN+rVV10": 1.39, "HSE06-D3(BJ)": 2.37}, "dipole_e_Å": -0.21, "other_bonds_since_the_reactants": "In99–F122, In103–F122 and O115–F121 formed, and In103–O115 parted"}]}, "structures": {"about": "Positions in Å of the reacting groups and the atoms that hold them, with the vacuum along +z. The minima and saddles are r²SCAN+rVV10's. The slab is periodic in its plane, so two bonded atoms may be printed a cell apart.", "the path's start": "O83 12.72 0.96 11.92; O85 10.66 -1.73 12.12; O88 9.05 0.68 12.38; In95 12.52 -2.81 12.88; In99 7.06 0.08 12.87; In100 14.33 -0.01 13.21; In103 11.06 0.18 13.04; O115 10.91 2.24 13.66; O118 12.56 -0.97 13.99; F121 11.77 0.83 16.26; F122 12.27 -0.18 17.10", "the path's end": "O83 12.45 1.01 12.08; O85 10.64 -1.83 12.07; O88 9.23 0.96 12.31; In95 12.52 -2.86 12.86; In99 7.30 -0.02 13.04; In100 14.26 -0.02 13.23; In103 10.86 -0.08 13.18; O115 10.84 2.86 14.02; O118 12.53 -1.04 14.01; F121 10.83 1.58 14.78; F122 8.99 -0.67 14.30"}, "run_times": ["search for the step's paths with the learned potential PET-MAD and D3(BJ) (122 atoms): 4,834 s on 16 vCPUs (AMD EPYC).", "starts for a second search with the learned potential PET-MAD and D3(BJ) (122 atoms): 397 s on 8 vCPUs (AMD EPYC).", "searches for saddles and their ends with a learned potential, and not DFT (122 atoms): 147 s on one shared H100.", "r²SCAN+rVV10 relaxation in VASP, with the learned potential PET-MAD choosing the steps, 10 runs (120 to 122 atoms): 673 to 7,881 s each on 32 vCPUs (AMD EPYC, Intel Xeon).", "r²SCAN+rVV10 single point in VASP, after a rough start in RPBE, 13 runs (120 to 122 atoms): 483 to 25,163 s each on 32 vCPUs (AMD EPYC, Intel Xeon).", "r²SCAN+rVV10 relaxation of a molecule in VASP, with the learned potential PET-MAD choosing the steps (2 atoms): 123 s on 8 vCPUs (AMD EPYC).", "r²SCAN+rVV10 single point of a molecule in VASP, after a rough start in RPBE (2 atoms): 95 s on 8 vCPUs (AMD EPYC).", "r²SCAN+rVV10 search for saddles and their ends in VASP, with the learned potential PET-MAD choosing the steps (122 atoms): 6,278 s on 32 vCPUs (AMD EPYC).", "r²SCAN+rVV10 relaxation in VASP, by BFGS steps (122 atoms): 8,948 s on 32 vCPUs (Intel Xeon).", "rev-vdW-DF2 single point in VASP, after a rough start in RPBE (122 atoms): 821 s on 32 vCPUs (Intel Xeon).", "RPBE single point in VASP, after a rough start in RPBE (122 atoms): 1,060 s on 32 vCPUs (Intel Xeon).", "HSE06-D3(BJ) single point in VASP, after a rough start in RPBE, 4 runs (120 to 122 atoms): 1,579 to 6,283 s each on 32 vCPUs (AMD EPYC, Intel Xeon).", "rev-vdW-DF2 single point of a molecule in VASP, after a rough start in RPBE (2 atoms): 82 s on 8 vCPUs (AMD EPYC).", "RPBE single point of a molecule in VASP, after a rough start in RPBE (2 atoms): 48 s on 8 vCPUs (AMD EPYC).", "HSE06-D3(BJ) single point of a molecule in VASP, after a rough start in RPBE (2 atoms): 30 s on 8 vCPUs (AMD EPYC).", "rev-vdW-DF2 single point in VASP, after a rough start in RPBE, 3 runs (120 to 122 atoms): 483 to 807 s each on 16 vCPUs (AMD EPYC, Intel Xeon).", "RPBE single point in VASP, after a rough start in RPBE, 3 runs (120 to 122 atoms): 476 to 631 s each on 16 vCPUs (AMD EPYC, Intel Xeon).", "r²SCAN+rVV10 force constants by finite differences in VASP, 3 runs (120 to 122 atoms): 8,028 to 20,881 s each on 32 vCPUs (AMD EPYC).", "r²SCAN+rVV10 force constants by finite differences in VASP (2 atoms): 323 s on 8 vCPUs (AMD EPYC)."]}